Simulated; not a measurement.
{"material": "amorphous SiO₂/largely crystalline HfO₂ with an oxide layer of 75% Nb and 25% Ga", "family": "dipole layers between amorphous silica and largely crystalline hafnia", "design": {"dopant": "Ga", "codopant": "Nb", "share": 75}, "added_cations_1e14_per_cm2": {"Ga": 1.81, "Nb": 5.44}, "method": "Learned potentials made this structure. NEP89 quenched the two films, and PET-MAD relaxed them, and then, with every mass set to 25 u, melted the middle of the stack at 5000 K, held it at 3200 K for 4.5 ps, cooled it to 1400 K in 9 ps and then to 100 K, and relaxed it. r²SCAN at 500 eV (PAW, Γ point, dipole correction) then relaxed it for up to 12 steps, towards 0.12 eV/Å. Atoms tagged 0 stayed where the potentials put them, and those tagged 2 moved as one body. The undoped stacks' and crystalline oxides' values were calculated beforehand in the DFT code, with the same PAW files. A threshold shift is the vacuum step of a blank, which is the same stack with a layer of HfO₂, less this stack's.", "check_against_measurements": "This method missed its check: for six elements, differences between mean shifts were 0.32 V off, where 0.25 was allowed and predicting no change gives 0.44. That supports a large change's direction, and not its size. The other quantities are unchecked. No measured shift was compared for Ga. No measured shift was compared for Nb.", "limits": "There is no silicon channel, gate metal or fixed charge, and the layer was put at the interface by hand. The potentials have no explicit long-range electrostatics. PET-MAD's energies favour large dipoles more than r²SCAN's do, so it probably exaggerates differences between layers. The slab's free faces can set its gap. The melt's height is fixed by an assumed volume for each oxide, which the added thickness mostly repeats.", "note": "This is one small glass. Its step scatters from glass to glass by 0.6 to 1.2 V, depending on the layer, so only the mean of many is a prediction. A state's shares are as the DFT code divides it among the atoms, and another division would give other shares.", "zero_of_the_shifts": "The blank only adds HfO₂ to HfO₂, which should shift nothing, yet its vacuum step lies 0.26 ± 0.05 V from that of the stack with no layer, for an unknown cause. So the zero of these shifts is unsure by about that much, and those from the blank were mostly more negative than the measured ones. This layer's mean shift is negative from the blank and positive from the stack with no layer, so the calculation doesn't show which way it moves a threshold.", "threshold_shift_of_all_cells_V": {"mean": -0.053, "standard_error": 0.064, "cells": 125, "mean_from_the_stack_with_no_layer": 0.201}, "r2SCAN": {"vacuum_step_hafnia_less_silica_eV": -1.434, "slab_gap_eV": 3.2, "highest_filled_state_shares": {"Si": 0.02, "O": 0.93, "Hf": 0.03, "Ga": 0.0, "Nb": 0.01}, "lowest_empty_state_shares": {"Si": 0.0, "O": 0.35, "Hf": 0.03, "Ga": 0.0, "Nb": 0.61}, "threshold_shift_V": -0.968, "largest_force_left_eV_per_angstrom": 0.075, "dopants": {"Ga": {"effective_coordination_number": 4.18, "oxygen_bond_angstrom": 1.876, "share_of_its_oxygens_on_Si": 0.56, "share_of_its_oxygens_on_Hf": 0.33}, "Nb": {"effective_coordination_number": 4.25, "oxygen_bond_angstrom": 1.893, "share_of_its_oxygens_on_Si": 0.28, "share_of_its_oxygens_on_Hf": 0.52}}, "Si_O_Si_bridges": 40, "oxygens_on_one_Si": 17, "O_O_bonds": 0}, "structure_from_the_learned_potentials": {"cell_angstrom": [10.5, 10.5, 30.0], "elements": "Si O O O O O Si Si Si O O Si O O O O Si O Si O O Si Si O O O Si O O Si O O Si Si O Si O Si O O Si Si Si O O O O O Si O O O O O O O O O Si O O O Si O Si O Si O O O Si O Hf Hf Hf O O O O O O O O O O O O Hf Hf Hf O O Hf Hf Hf O Hf Hf O Hf Hf O O O O O Hf O O O Hf Hf O Hf O O O Hf O Hf O O O O O O O O Hf O O O O O O Hf Hf Hf O Hf O O O O O O Ga O O O O O Nb O Nb O O Nb O Nb O O Nb Nb O O O Ga O O", "tags": "11100010111010010101100000010100011110001100100101010010101101101001010122221122211221111112112221212121112211112111221221111222221221212221112211111111111111111111111111", "positions_angstrom": [[9.614, 6.017, 11.472], [9.005, 5.36, 10.12], [5.192, 0.822, 10.671], [1.648, 9.165, 5.869], [3.771, 7.743, 5.491], [7.476, 1.032, 6.132], [3.42, 3.53, 18.357], [8.667, 5.42, 8.545], [9.803, 3.322, 12.694], [6.831, 8.519, 15.865], [3.024, 5.94, 15.977], [5.131, 8.196, 6.278], [0.021, 0.516, 15.718], [7.151, 5.95, 8.425], [3.136, 3.356, 7.434], [3.868, 7.897, 12.992], [9.757, 3.975, 6.523], [9.257, 4.885, 12.61], [4.71, 3.02, 7.406], [5.074, 4.06, 13.336], [1.824, 4.344, 9.579], [0.182, 9.459, 6.485], [2.316, 7.725, 6.187], [6.136, 0.165, 8.154], [9.752, 8.157, 6.148], [8.655, 4.036, 7.711], [6.038, 0.501, 6.594], [7.387, 1.29, 15.562], [9.465, 2.635, 5.718], [1.56, 4.58, 11.143], [4.958, 1.707, 6.468], [1.26, 6.576, 5.768], [10.224, 6.617, 6.333], [4.244, 0.725, 11.952], [3.938, 2.051, 18.754], [3.58, 3.668, 13.0], [4.245, 8.489, 15.846], [5.891, 5.716, 7.436], [1.317, 1.88, 8.736], [0.708, 3.971, 7.24], [5.999, 1.347, 9.384], [2.343, 4.511, 15.745], [0.189, 0.71, 8.895], [9.818, 6.382, 7.904], [8.141, 10.063, 11.571], [0.458, 9.828, 8.061], [9.933, 0.17, 5.769], [3.54, 2.116, 12.439], [9.016, 1.282, 6.485], [0.676, 3.377, 11.805], [6.062, 6.858, 6.262], [10.133, 0.611, 10.394], [9.345, 1.273, 8.106], [4.539, 5.926, 8.328], [3.387, 7.54, 10.144], [2.402, 7.455, 7.797], [9.429, 9.364, 13.735], [9.585, 5.311, 5.594], [8.633, 0.979, 10.988], [2.994, 4.654, 11.851], [4.741, 8.423, 7.849], [3.08, 10.207, 11.379], [8.446, 8.797, 12.557], [5.104, 2.772, 8.951], [5.945, 1.581, 16.444], [5.697, 9.625, 5.772], [1.774, 3.389, 8.305], [0.765, 6.001, 11.34], [5.662, 4.224, 6.836], [1.97, 9.61, 17.369], [3.788, 7.325, 8.604], [7.504, 1.582, 9.97], [4.325, 4.326, 24.069], [7.825, 9.578, 24.087], [6.075, 1.661, 22.972], [7.825, 0.546, 22.695], [2.589, 6.933, 20.867], [9.156, 3.511, 16.779], [6.076, 8.284, 24.456], [4.326, 3.072, 22.484], [7.828, 8.327, 22.502], [7.101, 7.948, 18.284], [9.082, 6.444, 15.266], [6.073, 5.473, 24.502], [6.072, 0.227, 24.508], [4.83, 0.305, 16.303], [6.009, 1.403, 20.812], [0.376, 5.337, 18.208], [4.15, 0.774, 20.228], [5.527, 8.007, 14.28], [7.476, 5.562, 19.886], [4.325, 0.545, 22.687], [1.04, 8.172, 20.391], [0.846, 2.593, 20.177], [4.324, 9.58, 24.084], [0.824, 0.546, 22.688], [0.825, 4.327, 24.075], [8.414, 4.036, 20.697], [4.327, 8.325, 22.501], [2.688, 7.702, 16.827], [7.823, 4.325, 24.073], [1.268, 8.143, 15.302], [2.575, 0.23, 24.505], [6.152, 3.172, 16.944], [9.182, 6.238, 17.948], [2.47, 1.72, 20.92], [2.576, 6.915, 22.982], [9.571, 3.034, 24.448], [9.423, 1.979, 20.75], [7.49, 3.118, 19.266], [4.2, 8.031, 20.277], [6.459, 4.685, 18.322], [9.578, 8.286, 24.458], [7.825, 7.803, 20.198], [10.206, 4.377, 19.916], [4.537, 4.64, 18.735], [7.825, 5.801, 22.689], [9.574, 1.664, 22.976], [2.754, 9.503, 20.412], [9.576, 6.917, 22.983], [2.577, 5.474, 24.502], [5.119, 9.7, 19.433], [0.9, 1.51, 18.522], [9.705, 7.2, 20.818], [8.0, 9.738, 20.12], [2.576, 3.034, 24.44], [0.82, 3.073, 22.49], [9.576, 0.229, 24.509], [2.575, 1.663, 22.971], [7.824, 3.074, 22.487], [0.048, 9.582, 19.427], [9.575, 5.474, 24.502], [0.826, 5.798, 22.688], [3.07, 3.476, 16.764], [0.825, 8.324, 22.501], [7.587, 1.0, 19.506], [0.825, 9.58, 24.083], [6.076, 6.916, 22.981], [6.074, 3.032, 24.442], [5.546, 9.12, 17.428], [5.994, 7.326, 20.896], [6.734, 5.617, 16.655], [4.326, 5.799, 22.684], [2.575, 8.286, 24.455], [1.348, 7.031, 18.477], [2.542, 3.86, 14.27], [3.992, 0.788, 14.714], [2.285, 0.195, 14.343], [6.456, 0.71, 17.861], [5.05, 2.32, 15.128], [7.032, 8.284, 13.066], [4.174, 7.702, 18.258], [0.358, 10.35, 17.788], [5.556, 6.141, 14.551], [8.359, 7.479, 16.666], [9.984, 3.083, 14.302], [1.134, 8.696, 12.581], [0.776, 9.563, 14.346], [4.9, 0.036, 13.268], [2.748, 8.417, 11.722], [7.609, 4.057, 14.565], [0.782, 4.772, 16.231], [9.084, 1.781, 16.09], [5.956, 4.34, 15.085], [8.876, 2.139, 12.104], [8.993, 1.017, 17.786], [9.55, 8.835, 16.958], [9.368, 4.648, 15.257], [1.982, 3.979, 19.042], [9.133, 7.515, 11.766]]}, "structure_after_r2SCAN": {"cell_angstrom": [10.5, 10.5, 30.0], "elements": "Si O O O O O Si Si Si O O Si O O O O Si O Si O O Si Si O O O Si O O Si O O Si Si O Si O Si O O Si Si Si O O O O O Si O O O O O O O O O Si O O O Si O Si O Si O O O Si O Hf Hf Hf O O O O O O O O O O O O Hf Hf Hf O O Hf Hf Hf O Hf Hf O Hf Hf O O O O O Hf O O O Hf Hf O Hf O O O Hf O Hf O O O O O O O O Hf O O O O O O Hf Hf Hf O Hf O O O O O O Ga O O O O O Nb O Nb O O Nb O Nb O O Nb Nb O O O Ga O O", "tags": "11100010111010010101100000010100011110001100100101010010101101101001010122221122211221111112112221212121112211112111221221111222221221212221112211111111111111111111111111", "positions_angstrom": [[9.554, 5.893, 11.51], [8.98, 5.309, 10.114], [5.028, 0.736, 10.562], [1.648, 9.165, 5.869], [3.771, 7.743, 5.491], [7.476, 1.032, 6.132], [3.162, 2.834, 18.44], [8.667, 5.42, 8.545], [9.785, 3.198, 12.68], [6.787, 8.041, 16.06], [3.221, 5.273, 16.068], [5.131, 8.196, 6.278], [-0.004, 0.071, 15.965], [7.151, 5.95, 8.425], [3.136, 3.356, 7.434], [4.05, 7.774, 13.032], [9.757, 3.975, 6.523], [9.173, 4.733, 12.603], [4.71, 3.02, 7.406], [4.899, 3.688, 13.573], [1.888, 4.306, 9.614], [0.182, 9.459, 6.485], [2.316, 7.725, 6.187], [6.136, 0.165, 8.154], [9.752, 8.157, 6.148], [8.655, 4.036, 7.711], [6.038, 0.501, 6.594], [7.416, 0.772, 15.737], [9.465, 2.635, 5.718], [1.528, 4.494, 11.174], [4.958, 1.707, 6.468], [1.26, 6.576, 5.768], [10.224, 6.617, 6.333], [4.115, 0.663, 11.873], [3.702, 1.364, 18.843], [3.423, 3.439, 13.063], [4.192, 7.843, 15.991], [5.891, 5.716, 7.436], [1.317, 1.88, 8.736], [0.708, 3.971, 7.24], [5.953, 1.312, 9.389], [2.285, 3.983, 15.837], [0.189, 0.71, 8.895], [9.818, 6.382, 7.904], [8.177, 9.93, 11.647], [0.458, 9.828, 8.061], [9.933, 0.17, 5.769], [3.33, 2.034, 12.232], [9.016, 1.282, 6.485], [0.615, 3.268, 11.726], [6.062, 6.858, 6.262], [10.099, 0.547, 10.377], [9.345, 1.273, 8.106], [4.539, 5.926, 8.328], [3.421, 7.471, 10.163], [2.402, 7.455, 7.797], [9.499, 9.153, 13.802], [9.585, 5.311, 5.594], [8.607, 0.854, 11.024], [2.886, 4.598, 12.041], [4.741, 8.423, 7.849], [2.993, 10.036, 11.422], [8.431, 8.672, 12.657], [5.104, 2.772, 8.951], [5.95, 1.03, 16.564], [5.697, 9.625, 5.772], [1.774, 3.389, 8.305], [0.699, 5.889, 11.365], [5.662, 4.224, 6.836], [1.933, 8.944, 17.603], [3.788, 7.325, 8.604], [7.439, 1.446, 10.042], [4.112, 3.652, 24.22], [7.612, 8.905, 24.239], [5.862, 0.988, 23.124], [7.612, -0.127, 22.846], [2.413, 6.272, 21.014], [9.332, 3.073, 16.977], [5.863, 7.611, 24.608], [4.113, 2.4, 22.636], [7.616, 7.654, 22.653], [6.938, 7.402, 18.435], [8.952, 5.933, 15.491], [5.86, 4.8, 24.653], [5.858, -0.446, 24.66], [4.918, -0.287, 16.217], [5.778, 0.739, 20.972], [0.15, 4.686, 18.304], [3.915, 0.135, 20.372], [5.603, 7.542, 14.431], [7.265, 4.955, 20.031], [4.112, -0.128, 22.838], [0.845, 7.476, 20.531], [0.63, 1.974, 20.341], [4.111, 8.907, 24.235], [0.611, -0.126, 22.839], [0.612, 3.654, 24.226], [8.201, 3.45, 20.876], [4.114, 7.652, 22.652], [2.621, 7.001, 16.938], [7.61, 3.652, 24.224], [1.264, 7.686, 15.411], [2.362, -0.443, 24.656], [6.23, 2.594, 17.131], [9.016, 5.764, 18.189], [2.258, 1.094, 21.073], [2.363, 6.242, 23.133], [9.358, 2.36, 24.599], [9.209, 1.336, 20.907], [7.236, 2.51, 19.515], [4.005, 7.399, 20.411], [6.217, 4.068, 18.498], [9.365, 7.613, 24.609], [7.636, 7.173, 20.354], [9.973, 3.736, 20.034], [4.292, 3.932, 18.821], [7.612, 5.128, 22.84], [9.361, 0.991, 23.128], [2.553, 8.85, 20.586], [9.363, 6.244, 23.134], [2.364, 4.801, 24.654], [4.906, 9.089, 19.558], [0.762, 0.847, 18.719], [9.503, 6.539, 20.982], [7.828, 9.113, 20.291], [2.363, 2.361, 24.591], [0.607, 2.4, 22.642], [9.363, -0.444, 24.66], [2.362, 0.99, 23.122], [7.611, 2.401, 22.639], [-0.115, 8.9, 19.574], [9.362, 4.801, 24.654], [0.613, 5.125, 22.84], [2.784, 2.808, 16.85], [0.612, 7.651, 22.652], [7.398, 0.386, 19.726], [0.612, 8.907, 24.235], [5.862, 6.243, 23.132], [5.861, 2.359, 24.593], [5.403, 8.57, 17.568], [5.794, 6.699, 21.041], [6.454, 5.092, 16.846], [4.113, 5.126, 22.835], [2.362, 7.613, 24.606], [1.214, 6.34, 18.585], [2.383, 3.405, 14.332], [4.014, 0.426, 14.75], [2.295, -0.195, 14.505], [6.309, 0.121, 18.013], [5.016, 1.906, 15.354], [7.028, 8.232, 13.267], [4.033, 7.06, 18.399], [0.318, 9.681, 17.964], [5.908, 5.704, 14.489], [8.258, 6.985, 16.871], [10.079, 2.909, 14.246], [1.237, 8.329, 12.73], [0.822, 9.149, 14.47], [4.858, 0.086, 13.167], [2.841, 8.238, 11.812], [7.594, 3.496, 14.799], [0.791, 4.506, 16.311], [9.064, 1.257, 16.418], [5.938, 3.898, 15.252], [8.84, 2.018, 12.123], [8.852, 0.502, 18.049], [9.477, 8.34, 17.092], [9.367, 4.171, 15.376], [1.744, 3.311, 19.145], [9.048, 7.373, 11.851]]}, "run_times": ["melt and quench of 2 cells with the learned potential PET-MAD, 64 runs (170 atoms): 2,083 to 6,668 s each on 4 vCPUs (AMD EPYC, Intel Xeon).", "r²SCAN relaxation, 128 runs (170 atoms): 102 to 1,479 s each on 16 vCPUs (AMD EPYC, Intel Xeon).", "HSE06 single point, 4 runs (170 atoms): 487 to 857 s each on 16 vCPUs (AMD EPYC, Intel Xeon)."]}